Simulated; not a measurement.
{"material": "amorphous Al₉₁Y₉ oxide", "family": "amorphous high-κ oxides", "design": {"base": "Al", "second": "Y", "second_percent": 9, "third": null, "third_percent": 0, "fourth": null, "fourth_percent": 0, "nitrogen": 0}, "nominal_atomic_percent": {"Al": 36.4, "O": 60.0, "Y": 3.6}, "method": "One cell of this glass, which learned potentials quenched from the melt and DFT then relaxed. One cell's values scatter about the glass's. Springs kept the hot anions from pairing. So fast a quench leaves more disorder than a real glass has, and the composition may really crystallise or unmix. VASP then calculated the cells in r²SCAN+rVV10 at one k-point, without spin. A cell counts as relaxed if no force is over 0.15 eV/Å. A learned potential proposes how the ions follow a strain or a field, and directions in which it slides are pinned. That can leave one cell's modulus a fifth too high. The moduli are Voigt's averages, an upper bound. Neighbours are counted within 1.32 times the cation's usual distance to its three nearest anions, and their means are over the cations. The mean bond length averages each kind of bond's median. The formation energy is from the elements' crystals and molecules, whose runs had their own cutoff and k-meshes, with no correction. The electrons' responses are plain r²SCAN's. The spectrum is of independent electrons on a finer mesh, with the empty bands raised by HSE06's shift. Tauc's line is fitted where α is 30,000 to 200,000 per cm, and no gap is given where it ends well below the cells' lowest transitions. The index is at 633 nm, from ε∞ in a finite field, with that spectrum's dispersion.", "check_against_measurements": {"summary": "Against measurements on dense films and bulk glasses of oxides and oxynitrides, this method's mean error, and its root-mean-square error in a change, were: density 1% low and 5% (45 cases); Young's modulus 18% low and 21% (29 cases); index 1% high and 3% (34 cases); dielectric constant κ 3% low and 37% (76 cases); Tauc gap 13% low and 23% (31 cases, and 1 with no value). Over amorphous materials of all sorts, they were 1% high and 2% for 50 bond lengths, and 1% high and 13% for 53 coordination numbers. No formation energy or thermal conductivity was compared.", "properties": {"density": {"bar": "met", "least_change_taken_as_resolved": "12%"}, "Young's modulus": {"bar": "missed, with an error in a change of 21% (23% among films), against a bar of 11% and 64% for predicting no change", "least_change_taken_as_resolved": "26%"}, "refractive index": {"bar": "missed, with an error in a change of 4.1% among films, against a bar of 3.5% and 19% for predicting no change", "least_change_taken_as_resolved": "7%"}, "dielectric constant κ": {"bar": "missed, with an error in a change of 37% (45% among films), against a bar of 15% and 90% for predicting no change", "least_change_taken_as_resolved": "57%"}, "Tauc gap": {"bar": "missed, with an error in a change of 23%, against a bar of 9% and 39% for predicting no change", "least_change_taken_as_resolved": "26%"}, "mean bond length": {"bar": "missed, with an error in a change of 2.7% among films, against a bar of 2% and 22% for predicting no change", "least_change_taken_as_resolved": "4%"}, "mean coordination number": {"bar": "missed, with an error in a change of 13% (15% among films), against a bar of 10% and 69% for predicting no change", "least_change_taken_as_resolved": "17%"}}}, "atoms_in_the_cell": {"Al": 36, "O": 60, "Y": 4}, "density_g_per_cm3": 3.452, "youngs_modulus_gpa": 161.83, "mean_coordination": 4.825, "mean_bond_length_angstrom": 1.879, "formation_energy_ev_per_atom": -3.302, "static_dielectric_constant": 10.299, "refractive_index": 1.713, "tauc_gap_ev": 5.856, "bulk_modulus_gpa": 117.211, "shear_modulus_gpa": 63.718, "electronic_dielectric_constant": 2.889, "hse06_gap_between_levels_at_gamma_ev": 5.61, "failures": [], "structure_from_the_learned_potential": {"cubic_cell_side_angstrom": 10.347, "positions_angstrom": {"Al": [[7.276, 5.309, 0.533], [8.585, 2.89, 8.817], [5.6, 4.511, 2.647], [2.935, 3.619, 3.431], [5.854, 6.25, 5.783], [5.843, 9.958, 0.914], [2.855, 2.662, 0.601], [2.222, 5.517, 9.584], [8.508, 10.041, 2.783], [3.884, 2.048, 7.921], [0.981, 8.612, 2.506], [10.279, 6.982, 0.469], [8.364, 2.98, 2.958], [0.501, 4.316, 7.551], [6.12, 3.459, 6.929], [1.304, 9.255, 9.582], [4.556, 0.612, 5.74], [3.234, 8.08, 0.947], [8.876, 7.931, 4.813], [5.401, 1.664, 2.433], [4.536, 5.415, 0.353], [6.42, 7.698, 9.292], [0.336, 0.934, 1.595], [0.565, 4.331, 1.612], [1.256, 1.501, 8.678], [6.826, 8.897, 6.927], [3.582, 6.34, 3.561], [8.63, 6.244, 2.576], [2.972, 6.323, 6.657], [6.319, 2.678, 10.066], [9.345, 7.099, 7.813], [3.798, 9.068, 8.119], [0.79, 6.298, 3.948], [8.786, 4.556, 5.698], [1.215, 2.335, 5.735], [2.837, 0.733, 3.668]], "O": [[5.964, 9.925, 5.691], [5.427, 1.319, 0.646], [3.374, 6.699, 10.118], [0.436, 0.512, 10.18], [7.063, 5.438, 2.386], [2.617, 7.65, 2.705], [4.33, 4.475, 3.985], [0.72, 5.375, 0.113], [1.341, 8.231, 0.736], [5.988, 6.235, 10.048], [3.192, 4.243, 10.272], [4.912, 7.032, 4.486], [5.347, 2.98, 8.561], [9.809, 9.501, 1.77], [1.681, 0.068, 2.528], [7.719, 4.019, 9.792], [4.586, 5.712, 6.871], [5.422, 8.393, 8.016], [2.169, 2.401, 7.241], [7.117, 7.593, 5.692], [8.513, 3.113, 4.667], [2.942, 10.26, 5.206], [0.417, 8.173, 4.162], [6.883, 9.097, 10.232], [4.63, 0.722, 3.698], [7.95, 10.178, 7.437], [9.262, 4.256, 2.14], [8.572, 6.527, 0.644], [2.742, 8.005, 7.168], [6.811, 0.038, 2.358], [2.278, 6.213, 4.998], [3.1, 9.216, 9.733], [4.707, 8.855, 1.598], [7.832, 1.572, 9.744], [5.661, 4.023, 0.807], [1.662, 4.782, 2.97], [0.015, 2.899, 8.61], [7.826, 2.855, 7.228], [0.292, 3.83, 5.897], [0.068, 6.67, 2.28], [8.463, 9.758, 4.514], [2.852, 1.754, 9.48], [3.698, 2.55, 2.164], [6.548, 2.889, 2.881], [6.901, 4.828, 5.964], [1.887, 5.386, 7.865], [4.094, 0.336, 7.509], [8.018, 7.839, 3.158], [9.176, 1.441, 2.509], [4.91, 2.332, 6.213], [7.791, 7.712, 8.248], [9.401, 5.36, 7.441], [9.748, 7.983, 6.402], [1.162, 2.65, 1.262], [9.346, 5.934, 4.504], [1.098, 10.17, 8.05], [10.275, 7.898, 9.184], [2.2, 2.307, 4.291], [4.426, 5.841, 2.04], [0.193, 0.952, 5.754]], "Y": [[1.179, 9.273, 6.045], [8.414, 1.167, 5.781], [8.689, 9.917, 9.38], [6.002, 8.762, 3.798]]}}, "structure_relaxed_by_dft": {"cubic_cell_side_angstrom": 10.323, "positions_angstrom": {"Al": [[7.253, 5.292, 0.541], [8.564, 2.88, 8.805], [5.587, 4.503, 2.656], [2.921, 3.603, 3.428], [5.847, 6.242, 5.779], [5.809, 9.932, 0.905], [2.856, 2.634, 0.605], [2.218, 5.494, 9.561], [8.481, 9.969, 2.775], [3.874, 2.065, 7.896], [0.972, 8.589, 2.49], [10.255, 6.965, 0.462], [8.353, 2.963, 2.95], [0.506, 4.3, 7.528], [6.104, 3.47, 6.916], [1.317, 9.236, 9.555], [4.553, 0.623, 5.725], [3.224, 8.057, 0.951], [8.861, 7.913, 4.798], [5.412, 1.647, 2.435], [4.524, 5.393, 0.356], [6.392, 7.668, 9.257], [0.328, 0.927, 1.587], [0.556, 4.306, 1.597], [1.258, 1.496, 8.654], [6.829, 8.883, 6.913], [3.573, 6.324, 3.561], [8.609, 6.246, 2.563], [2.964, 6.306, 6.644], [6.297, 2.673, 10.045], [9.324, 7.071, 7.796], [3.787, 9.061, 8.091], [0.793, 6.286, 3.925], [8.777, 4.557, 5.673], [1.199, 2.332, 5.717], [2.838, 0.726, 3.653]], "O": [[5.982, 9.933, 5.685], [5.402, 1.319, 0.643], [3.363, 6.676, 10.1], [0.441, 0.51, 10.148], [7.038, 5.45, 2.392], [2.597, 7.617, 2.703], [4.312, 4.469, 3.982], [0.713, 5.351, 0.107], [1.346, 8.209, 0.726], [5.966, 6.21, 10.018], [3.184, 4.223, 10.261], [4.895, 7.022, 4.49], [5.327, 2.994, 8.544], [9.783, 9.47, 1.737], [1.674, 0.065, 2.516], [7.704, 4.013, 9.774], [4.579, 5.69, 6.863], [5.41, 8.381, 7.98], [2.16, 2.417, 7.219], [7.106, 7.587, 5.664], [8.495, 3.111, 4.657], [2.943, 10.227, 5.192], [0.409, 8.157, 4.143], [6.845, 9.063, 10.207], [4.635, 0.724, 3.708], [7.968, 10.144, 7.437], [9.231, 4.249, 2.128], [8.545, 6.519, 0.637], [2.737, 7.985, 7.149], [6.788, 0.052, 2.345], [2.268, 6.191, 4.989], [3.116, 9.189, 9.718], [4.679, 8.844, 1.625], [7.803, 1.563, 9.733], [5.656, 4.014, 0.817], [1.645, 4.763, 2.959], [0.014, 2.887, 8.59], [7.796, 2.848, 7.224], [0.295, 3.839, 5.868], [0.067, 6.664, 2.264], [8.469, 9.734, 4.516], [2.85, 1.745, 9.456], [3.691, 2.53, 2.171], [6.54, 2.887, 2.884], [6.901, 4.83, 5.953], [1.886, 5.372, 7.844], [4.094, 0.352, 7.491], [8.004, 7.863, 3.124], [9.153, 1.422, 2.501], [4.898, 2.345, 6.194], [7.765, 7.674, 8.219], [9.378, 5.338, 7.422], [9.729, 7.946, 6.385], [1.157, 2.632, 1.26], [9.312, 5.939, 4.475], [1.151, 10.144, 8.024], [10.261, 7.871, 9.154], [2.188, 2.29, 4.279], [4.411, 5.827, 2.04], [0.171, 0.956, 5.769]], "Y": [[1.164, 9.254, 6.02], [8.355, 1.166, 5.767], [8.669, 9.89, 9.395], [5.972, 8.752, 3.793]]}}, "run_times": ["melt and quench on the learned potential PET-MAD-S 1.6 (with VASP's single points, to correct its pressure), 6 runs (100 atoms): 6,303 to 8,056 s each on 4 vCPUs (AMD EPYC).", "r²SCAN+rVV10 relaxation in VASP, 6 runs (100 atoms): 234 to 425 s each on 16 vCPUs (AMD EPYC).", "r²SCAN response to a field in VASP, 4 runs (100 atoms): 705 to 1,425 s each on 16 vCPUs (AMD EPYC, Intel Xeon).", "r²SCAN+rVV10 force constants in VASP, 4 runs (100 atoms): 387 to 675 s each on 16 vCPUs (AMD EPYC, Intel Xeon).", "r²SCAN+rVV10 elastic constants in VASP, 6 runs (100 atoms): 539 to 1,568 s each on 16 vCPUs (AMD EPYC).", "HSE06 levels in VASP, 4 runs (100 atoms): 163 to 217 s each on 16 vCPUs (AMD EPYC, Intel Xeon).", "r²SCAN optical spectrum in VASP, 4 runs (100 atoms): 409 to 784 s each on 16 vCPUs (AMD EPYC)."]}